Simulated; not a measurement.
{"formula": "CsRbSiTeSeS", "space_group": "C2/m", "property": "electric field gradients and quadrupole couplings", "method": {"name": "r²SCAN+rVV10", "program": "dft", "known_error": "In our tests on 74 crystals, 83 quadrupole couplings of various elements lay typically 10% from the measured ones, and within 25% four times in five, though small ones can be far off."}, "notes": ["The gradients are for atoms at rest. Vzz is the tensor's principal value of largest size. A coupling is the size of eQVzz/h, for the isotope's tabulated quadrupole moment Q (Stone, IAEA, INDC(NDS)-0833, 2021).", "Spin–orbit coupling is left out, which can move the gradients at and beside Te. In our tests it moved some heavy elements' by next to nothing, and Bi's in Bi₂Se₃ by over half.", "The remaining notes are on the crystal's structure and ground state.", "The gap in r²SCAN+rVV10 is typically 20 to 30% too narrow, by our tests."], "caution": "Some of these results are doubtful; see the notes after them.", "structure": {"cell": {"a": 14.245, "b": 7.263, "c": 10.451, "beta": 127.37}, "sites": [["Cs", "4i", 0.2294, 0, 0.8413], ["Rb", "4i", 0.4257, 0, 0.642], ["Si", "4i", 0.1109, 0, 0.1705], ["Te", "4i", 0.1033, 0, 0.3991], ["Se", "4i", 0.2903, 0, 0.2334], ["S", "4g", 0, 0.2232, 0]], "relaxed_in": "r²SCAN+rVV10", "starting_structure": "a calculated one from the Open Quantum Materials Database"}, "values": {"sites": {"Cs": {"Vzz_1e21_V_per_m2": 3.66, "asymmetry": 0.65, "isotope": "133Cs", "quadrupole_coupling_size_MHz": 0.304, "highest_NQR_line_MHz": 0.062}, "Rb": {"Vzz_1e21_V_per_m2": 3.32, "asymmetry": 0.84, "Vzz_axis": "at 53° to its shortest bond (to Se)", "isotope": "87Rb", "quadrupole_coupling_size_MHz": 10.7, "highest_NQR_line_MHz": 5.95}, "Si": {"Vzz_1e21_V_per_m2": -2.69, "asymmetry": 0.87}, "Te": {"Vzz_1e21_V_per_m2": 53.1, "asymmetry": 0.1}, "Se": {"Vzz_1e21_V_per_m2": 29.7, "asymmetry": 0.15}, "S": {"Vzz_1e21_V_per_m2": -12.6, "asymmetry": 0.54, "isotope": "33S", "quadrupole_coupling_size_MHz": 21.2, "highest_NQR_line_MHz": 11.1}}}, "ground_state": {"method": "r²SCAN+rVV10", "program": "dft", "energy_above_hull_meV_per_atom": 4, "magnetic_order": "none"}, "notes_on_the_results": {"notes": ["Where the asymmetry is near 1, Vzz's sign and axis say little."]}, "run_times": {"this_property": ["r²SCAN+rVV10 single point with electric field gradients (12 atoms, 100 k-points): 20 s on 16 vCPUs (Intel Xeon)."]}}